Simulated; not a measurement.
{"formula": "Mg3Ir3Ga2", "space_group": "Immm", "property": "Bader charges", "method": {"name": "r²SCAN, with Bader's analysis of the density", "program": "our DFT code", "known_error": "In our tests on over 100 crystals, our DFT code's and VASP's mean charges of an element differed by 0.01 e in the median, and by about 0.3 e at most, in perchlorates, where our DFT code's match a calculation with all the electrons."}, "notes": ["Sites are numbered by element in the order of the structure's list, and are given only where an element's atoms differ by 0.05 e or more.", "A Bader charge is not an oxidation state: in a salt it's usually smaller, and in an alloy it also counts how the atoms share the space.", "Our own script averages the atoms' charges, and gives any maximum of the density on a bond between two like atoms of a non-metal or metalloid to those atoms.", "Electrons between the atoms, as in an electride, count as an atom's unless the density has a maximum there.", "The values leave out spin–orbit coupling."], "structure": {"cell": {"a": 3.606, "b": 4.081, "c": 16.328}, "sites": [["Mg", "2a", 0, 0, 0], ["Mg", "4j", 0.5, 0, 0.3812], ["Ir", "2c", 0.5, 0.5, 0], ["Ir", "4j", 0.5, 0, 0.1411], ["Ga", "4i", 0, 0, 0.2515]], "relaxed_in": "r²SCAN", "starting_structure": "a calculated one from the Alexandria database"}, "values": {"mean_charges_e": {"Mg": 1.61, "Ir": -1.83, "Ga": 0.33}, "charges_of_unlike_sites_e": {"Ir1": -2.03, "Ir2": -1.73}, "mean_basin_volumes_Å3": {"Mg": 5.1, "Ir": 26.0, "Ga": 13.4}}, "ground_state": {"method": "r²SCAN", "program": "our DFT code", "energy_above_hull_meV_per_atom": 91, "magnetic_order": "none"}, "run_times": {"this_property": ["Our DFT code, r²SCAN single point with Bader charges (8 atoms, 720 k-points): 50 s on 4 vCPUs (Intel Xeon)."]}}